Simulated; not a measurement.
{"formula": "Na3SmBr6", "space_group": "R-3", "property": "electric field gradients and quadrupole couplings", "method": {"name": "r²SCAN+rVV10", "program": "our DFT code", "known_error": "In our tests on 74 crystals, 83 quadrupole couplings of various elements lay typically 10% from the measured ones, and within 25% four times in five, though small ones can be far off."}, "notes": ["The gradients are for atoms at rest. Vzz is the tensor's principal value of largest size. A coupling is the size of eQVzz/h, for the isotope's tabulated quadrupole moment Q (Stone, IAEA, INDC(NDS)-0833, 2021). A site's number counts its element's sites in the structure's order.", "Any hyperfine field from the 4f moments of Sm is left out.", "The remaining notes are on the crystal's structure and ground state.", "Sm is calculated as trivalent, with its 4f electrons held in the core, so their moment and levels are left out. Its PAW file is pslibrary's, regenerated with an added f projector that was set by agreement with VASP.", "Sm's empty 4f level may really lie below the conduction band, and narrow the gap.", "The gap in r²SCAN+rVV10 is usually too narrow, unless a real 4f level lies inside it."], "caution": "The crystal's structure or ground state is in some doubt; see the notes after the results.", "structure": {"cell": {"a": 7.297, "c": 20.157}, "sites": [["Na", "3a", 0, 0, 0], ["Na", "6c", 0, 0, 0.3116], ["Sm", "3b", 0, 0, 0.5], ["Br", "18f", 0.0137, 0.3646, 0.252]], "relaxed_in": "r²SCAN+rVV10", "starting_structure": "a calculated one from the Open Quantum Materials Database"}, "values": {"sites": {"Na1": {"Vzz_1e21_V_per_m2": -0.039, "asymmetry": 0.0, "isotope": "23Na", "quadrupole_coupling_size_MHz": 0.097, "highest_NQR_line_MHz": 0.048}, "Na2": {"Vzz_1e21_V_per_m2": 0.23, "asymmetry": 0.0, "isotope": "23Na", "quadrupole_coupling_size_MHz": 0.578, "highest_NQR_line_MHz": 0.289}, "Sm": {"Vzz_1e21_V_per_m2": null}, "Br": {"Vzz_1e21_V_per_m2": 8.13, "asymmetry": 0.14, "Vzz_axis": "towards a neighbouring Sm", "isotope": "79Br", "quadrupole_coupling_size_MHz": 60.7, "highest_NQR_line_MHz": 30.4}}}, "ground_state": {"method": "r²SCAN+rVV10", "program": "our DFT code", "energy_above_hull_meV_per_atom": 38, "magnetic_order_without_4f_moments": "none"}, "notes_on_the_results": {"notes": ["In 10²¹ V/m², Vzz comes out as −3.36 (asymmetry 0.00) at Sm. That isn't given as a value, since the 4f electrons are frozen as a round shell, which leaves out their own gradient.", "Among the atoms of Br, Vzz lies along 3 different directions.", "By Löwdin's projections, Br's p orbital along the axis of Vzz holds 1.80 electrons, and the two across it 1.89 each on average. These counts move charge from anions to cations, so they compare only between sites with like neighbours, and to about 0.03 electron. In our tests an imbalance of under 0.2 electron followed the gradient poorly.", "The remaining notes are on the crystal's structure and ground state.", "Another structure of this formula, one built by analogy with a form of Na₃GdBr₆, in space group R3, lies 13 meV per atom below the crystal."]}, "run_times": {"this_property": ["Our DFT code, r²SCAN+rVV10 single point with electric field gradients (10 atoms, 5×5×5 k-mesh): 18 s on 4 vCPUs (AMD EPYC).", "Our DFT code, r²SCAN+rVV10 single point (10 atoms, 5×5×5 k-mesh): 22 s on 4 vCPUs (AMD EPYC).", "Together these used 2.7 vCPU-minutes."]}}